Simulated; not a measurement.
{"formula": "Au2Se", "space_group": "Pn-3m", "property": "relaxed structure and formation energy", "method": {"name": "r²SCAN+rVV10", "program": "our DFT code"}, "notes": ["A learned potential took the relaxation's first steps, and DFT finished it. No distortion of lower symmetry was looked for, except any that an order of spins or orbitals brings, so the crystal may be unstable against one.", "The values with spin–orbit coupling rest on a further run, with no atom moved. All the others leave it out. In our tests on six compounds, our DFT code and VASP differed by 0.01 eV per atom on average in the coupling's effect on the formation energy.", "The hull is built from a list of measured and predicted phases of these elements, in the same method. Most of those were relaxed by a learned potential and then loosely by DFT, which in a few left the potential's cell as it was.", "In our tests the cohesive energies of 22 transition metals missed by 0.4 eV per atom on average, and a compound carries its elements' errors in proportion.", "The formation energy is relative to fcc Au and trigonal Se.", "The gap in r²SCAN+rVV10 is typically 20 to 30% too narrow, by our tests.", "With spin–orbit coupling a gap in r²SCAN+rVV10 is usually too narrow, so it needn't be nearer the real one than the gap without."], "structure": {"origin_choice": 2, "cell": {"a": 5.503}, "sites": [["Au", "4b", 0, 0, 0], ["Se", "2a", 0.25, 0.25, 0.25]], "relaxed_in": "r²SCAN+rVV10", "before_relaxation": {"source": "a calculated one from the Alexandria database", "space_group": "Pn-3m", "origin_choice": 2, "cell": {"a": 5.613}, "sites": [["Au", "4b", 0, 0, 0], ["Se", "2a", 0.25, 0.25, 0.25]]}}, "values": {"formation_energy_eV_per_atom": 0.107, "energy_above_hull_meV_per_atom": 166, "cohesive_energy_eV_per_atom": 3.34, "band_gap_eV": 2.16, "gap_is_direct": true, "least_direct_gap_eV": 2.16, "density_g_per_cm3": 9.43, "volume_Å3_per_atom": 27.77, "magnetic_order": "none", "formation_energy_with_spin_orbit_eV_per_atom": 0.145, "band_gap_with_spin_orbit_eV": 1.88, "least_direct_gap_with_spin_orbit_eV": 1.88, "dimensions_of_bonding": 3, "is_polar": false, "nearest_neighbours_Å": {"Au–Se": 2.38}, "neighbours": {"Au": "2 Se at 2.38 Å (180° apart)", "Se": "4 Au at 2.38 Å [SeAu₄ tetrahedron]"}, "shortest_distances_of_other_pairs_Å": {"Au–Au": 3.89}, "lowest_mixture_of_other_formulas": [{"formula": "AuSe", "space_group": "C2/m", "share_of_atoms": 0.667, "formation_energy_eV_per_atom": -0.088, "structure_is_from": "the Materials Project"}, {"formula": "Au", "share_of_atoms": 0.333}], "energy_above_that_mixture_meV_per_atom": 166}, "notes_on_the_results": {"notes": ["Another structure of this formula, one built by analogy with a form of Ag₂Se, in space group Pnma, lies 38 meV per atom below the crystal. That structure has a formation energy of 0.069 eV per atom and 22.1 Å³ per atom, and is listed with 12 atoms in its primitive cell. On its own mesh of k-points, that structure's gap is 0.1 eV in r²SCAN+rVV10 (a full calculation, which looks between those k-points, may find it up to 1 eV narrower, or closed).", "The relaxed crystal is itself among the listed phases, one built by analogy with a form of Au₂S.", "No moments survive from a start with parallel spins.", "The band gap is direct, at Γ."], "on_the_method": {"known_error": "On compounds with a large volume per atom in our tests, it missed measured formation enthalpies by 0.06 eV per atom and volumes by 1.7% on average. Its competing phases and elements may have used any of our builds. Put on one zero, their energies agreed within 0.13 meV per atom in nine of ten, but about one magnetic run in fifty ended in another state."}}, "run_times": {"relaxation_and_ground_state": ["The learned potential PET-MAD, first guess at the structure, which DFT may not use (6 atoms): 10 s on 4 vCPUs (AMD EPYC).", "Our DFT code, r²SCAN+rVV10 single point, 3 runs (6 atoms): from 4 s (32 k-points) to 7 s (256 k-points) on 4 vCPUs (AMD EPYC), summing to 18 s.", "Our DFT code, r²SCAN+rVV10 relaxation (6 atoms, 54 k-points, 4 steps): 7 s on 4 vCPUs (AMD EPYC).", "Our DFT code, r²SCAN+rVV10 single point with band energies, 2 runs (6 atoms, 54 k-points): 6 s (bands at 2 k-points) and 8 s (bands at 36 k-points) on 4 vCPUs (AMD EPYC).", "Our DFT code, r²SCAN+rVV10+SOC single point with band energies (6 atoms, 32 k-points, bands at 9 k-points): 10 s on 4 vCPUs (AMD EPYC).", "Our DFT code, r²SCAN+rVV10+SOC single point with band energies (6 atoms, 32 k-points, with a search for the band edges over many further k-points): 5 s on 16 vCPUs (AMD EPYC).", "Together these used 5.3 vCPU-minutes."]}}